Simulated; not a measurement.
{"formula": "Ba3ZnSb2O9", "space_group": "P6_3/mmc", "property": "the electronic and static permittivities, Born charges and optical vibrations at Γ", "method": {"name": "the dielectric response, starting from the crystal as relaxed in HSEsol", "program": "our DFT code", "run_in": "HSEsol", "by_quantity": ["birefringence: HSEsol, of the electrons alone, at long wavelengths; in size", "refractive index: HSEsol, of the electrons alone, at long wavelengths"], "in_general": "Perturbation theory gives the electronic permittivity and, except in most magnets, the Born charges. Where it can't take the ground state's functional, another stands in. Harmonic vibrations give the ions' part. Against measurements, r²SCAN's electronic permittivity was typically 5% off (HSE06's 2%), at worst 31% high or 66% low, and the top frequency 3%. Across 120 crystals, r²SCAN's static permittivity was typically 4% off below 20, and 21% above. Our DFT code gives the electrons' response and force constants. A repeat uses VASP. Our own scripts take slopes where runs give only forces or Berry phases, impose symmetry and sum rules, find the modes, and apply Gonze and Lee's formulas.", "caveats": ["Our DFT code calculated the response to a field and the vibrations at Γ by perturbation theory in HSEsol, for the relaxed crystal. The force constants come from a coarser k-mesh than usual, and are corrected by the change that r²SCAN shows between the two. The field's k-mesh was a little too coarse. So the response is corrected by two thirds of the change that r²SCAN shows from that mesh to a converged one, since HSE06's electronic permittivity changed by about that share in our tests.", "Those differ slightly, which adds to the error of any difference between the runs, and can by itself fail a check."]}, "structure": {"cell": {"a": 5.8, "c": 14.353}, "sites": [["Ba", "2b", 0, 0, 0.25], ["Ba", "4f", "1/3", "2/3", 0.0875], ["Zn", "2a", 0, 0, 0], ["Sb", "4f", "1/3", "2/3", 0.6518], ["O", "6h", 0.5185, 0.037, 0.25], ["O", "12k", 0.1693, 0.3386, 0.5842]], "relaxed_in": "HSEsol", "starting_structure": "a measured one from the Crystallography Open Database"}, "values": {"electronic_permittivity": 3.79, "static_permittivity": 20.4, "refractive_index": 1.948, "birefringence": 0.029, "lowest_optical_vibration_at_Γ_in_cm⁻¹": 27, "highest_vibration_at_Γ_without_the_longitudinal_shift_in_cm⁻¹": 797, "highest_vibration_at_Γ_with_the_longitudinal_shift_in_cm⁻¹": 797}, "notes_on_the_results": {"notes": ["Our DFT code calculated the response to a field and the vibrations at Γ by perturbation theory in HSEsol, for the relaxed crystal. The force constants come from a coarser k-mesh than usual, and are corrected by the change that r²SCAN shows between the two. The field's k-mesh was a little too coarse. So the response is corrected by two thirds of the change that r²SCAN shows from that mesh to a converged one, since HSE06's electronic permittivity changed by about that share in our tests. Uncorrected, its mean is 3.77.", "Electronic permittivity ε∞, with the ions held: 3.76 in the plane of a and b and 3.87 along c, with a mean of 3.79. Well below the gap and above the vibrations, the mean gives a refractive index of 1.948, and the birefringence is 0.029, with the higher index for a field along c.", "Born charges in e, as means over directions: Ba1 +2.74, Ba2 +2.82, Zn +2.80, Sb +4.22 (principal values +3.91, +3.91 and +4.84), O1 −2.14 (principal values −2.53, −2.10 and −1.79), O2 −2.20 (principal values −2.82, −1.89 and −1.89).", "Static permittivity, with the ions free and the cell held: 18.8 in the plane of a and b and 23.6 along c, with a mean of 20.4. Of the 16.6 that the ions add to the mean, 4.66 comes from the vibration at 119 cm⁻¹ (kinetic energy 55% Ba, 20% O and 18% Sb), 4.00 from that at 94 cm⁻¹ (52% Ba, 25% Sb and 20% O) and 2.15 from that at 179 cm⁻¹ (69% Zn and 27% O). The polar vibrations' mean frequency, weighted by what each adds and taken over inverse squares, is 126 cm⁻¹.", "Optical vibrations at Γ, without the longitudinal shift, run from 27 to 797 cm⁻¹, and number 87. The lowest one's kinetic energy is 64% O, 22% Sb and 14% Ba, and the highest one's 95% O. With the field that a long polar wave brings, the polar vibrations reach 768 cm⁻¹ at most, so the highest frequency is still the 797 of one that isn't polar."]}, "run_times": {"this_calculation": ["Our DFT code, HSEsol DFPT Γ-point phonons with their ground state (30 atoms, 18 k-points): 30 min on 32 vCPUs (Intel Xeon).", "Our DFT code, r²SCAN DFPT Γ-point phonons with their ground state, 2 runs (30 atoms): 74 s (32 k-points) and 75 s (18 k-points) on 16 vCPUs (Intel Xeon).", "Our DFT code, HSEsol single point (30 atoms, 9 k-points): 99 s on 16 vCPUs (AMD EPYC).", "Our DFT code, HSEsol DFPT permittivity and Born charges with their ground state (30 atoms, 9 k-points): 4.6 min on 16 vCPUs (AMD EPYC).", "Our DFT code, r²SCAN DFPT permittivity and Born charges with their ground state (30 atoms, 9 k-points): 32 s on 16 vCPUs (AMD EPYC).", "Our DFT code, r²SCAN DFPT permittivity and Born charges with their ground state (30 atoms, 32 k-points, 32-point k-mesh for the density and further k-points of its own for the field's response): 19 s on 16 vCPUs (AMD EPYC).", "Together these used 19 vCPU-hours."]}}